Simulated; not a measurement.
{"formula": "AgBiSeS", "space_group": "P6_3mc", "property": "Seebeck coefficient against doping and temperature", "of": {"carriers": "electrons"}, "method": {"name": "Boltzmann equation at a constant relaxation time, on r²SCAN's bands with spin–orbit coupling and without rVV10", "program": "The DFT code and BoltzTraP2 26.3.1", "known_error": "In our tests on 18 doped crystals with gaps under 1 eV in r²SCAN, it missed 76 measured coefficients by 24 μV/K in the median, and nine in ten by under 100. Our checks add no k-points between the lines that a note describes, so a value can occasionally be off by several times what they show, above all where many bands cross near an edge, as in a supercell."}, "notes": ["The undoped values hang on the gap, and the coefficient above all on the assumption that electrons and holes have the same relaxation time. At 300 K they hold only for a perfect crystal, since a real one's defects can outnumber so few carriers.", "Each mass is that of one parabolic band with as many electrons and the same conductivity or Seebeck coefficient. Those are of the electrons alone, and count the undoped crystal's own among them.", "While one sign of carrier conducts, the coefficient depends on how the relaxation time changes with energy, and not on its length. The second set of values has scattering in proportion to the density of states, which in doped crystals missed measurements by more, nearly always falling short, and sometimes had the wrong sign.", "The highest power factor is sought among the dopings of 10¹⁷ to 10²¹ per cm³ that give the coefficient the carriers' own sign, and leave the Fermi level within 0.5 eV of the gap.", "Doping only moves the Fermi level in the static crystal's bands, which is crude at 10²¹ per cm³. Phonon drag and polarons are left out, and whether the crystal can be so doped or so heated isn't calculated.", "The remaining notes are on the crystal's structure and ground state.", "r²SCAN+rVV10 puts Cu's and Ag's filled d levels too high, so such a compound's gap is typically 0.6 to 1.1 eV too narrow, and can close.", "With spin–orbit coupling a gap in r²SCAN+rVV10 is usually too narrow, so it needn't be nearer the real one than the gap without."], "caution": "Some of these results are doubtful; see the notes after them.", "values": {"net_doping_per_cm3": [1e+18, 1e+19, 1e+20, 1e+21], "seebeck_coefficient_microvolt_per_K": {"300 K": [-348, -166, -60, null], "600 K": [-422, -264, -112, -43], "900 K": [-230, -281, -160, -63]}, "seebeck_coefficient_with_scattering_by_density_of_states_microvolt_per_K": {"300 K": [-289, -105, -25, null], "600 K": [-368, -186, -47, 9], "900 K": [-291, -229, -78, 10]}, "seebeck_coefficient_by_axis_microvolt_per_K": {"a": {"300 K": [-348, -167, -61, null], "600 K": [-427, -264, -111, -37], "900 K": [-256, -287, -157, -57]}, "c": {"300 K": [-324, -141, null, null], "600 K": [-220, -243, null, -93], "900 K": [226, -118, -261, null]}}, "conductivity_over_relaxation_time_1e18_per_ohm_m_s": {"300 K": [0.14, 1.3, 8.9, null], "600 K": [0.12, 1.1, 8.2, 40], "900 K": [0.55, 1.1, 7.3, 38]}, "conductivity_over_relaxation_time_by_axis_1e18_per_ohm_m_s": {"a": {"300 K": [0.2, 1.9, 13, null], "600 K": [0.18, 1.6, 12, 54], "900 K": [0.79, 1.5, 11, 51]}, "c": {"300 K": [0.013, 0.11, null, null], "600 K": [0.011, 0.075, null, 12], "900 K": [0.09, 0.1, 0.61, null]}}, "undoped_seebeck_coefficient_microvolt_per_K": {"300 K": -717, "600 K": -338, "900 K": -210}, "undoped_seebeck_coefficient_with_scattering_by_density_of_states_microvolt_per_K": {"300 K": -966, "600 K": -460, "900 K": -299}, "undoped_seebeck_coefficient_by_axis_microvolt_per_K": {"a": {"300 K": -790, "600 K": -378, "900 K": -240}, "c": {"300 K": 358, "600 K": 341, "900 K": 271}}, "undoped_conductivity_over_relaxation_time_1e18_per_ohm_m_s": {"300 K": 5.5e-05, "600 K": 0.046, "900 K": 0.52}, "undoped_conductivity_over_relaxation_time_by_axis_1e18_per_ohm_m_s": {"a": {"300 K": 7.8e-05, "600 K": 0.066, "900 K": 0.73}, "c": {"300 K": 1.1e-05, "600 K": 0.0078, "900 K": 0.092}}, "undoped_carriers_of_each_sign_per_cm3": {"300 K": 350000000000000.0, "600 K": 3.6e+17, "900 K": 4.9e+18}, "fermi_level_above_the_conduction_band_bottom_eV": {"300 K": [-0.04, 0.04, 0.18, null], "600 K": [-0.14, -0.02, 0.16, 0.49], "900 K": [-0.15, -0.08, 0.12, 0.48]}, "conductivity_mass_in_electron_masses": {"300 K": [0.21, 0.22, 0.31, null], "600 K": [0.26, 0.27, 0.34, 0.71], "900 K": [0.32, 0.33, 0.39, 0.74]}, "seebeck_mass_in_electron_masses": {"300 K": [0.32, 0.33, 0.44, null], "600 K": [0.37, 0.38, 0.45, 0.72], "900 K": [0.43, 0.43, 0.48, 0.72]}, "highest_power_factor_over_relaxation_time_1e10_W_per_m_K2_s": {"300 K": 3.7, "600 K": 11, "900 K": 19}, "doping_at_that_power_factor_per_cm3": {"300 K": 2e+19, "600 K": 7e+19, "900 K": 2e+20}, "seebeck_coefficient_at_that_power_factor_microvolt_per_K": {"300 K": -126, "600 K": -135, "900 K": -135}, "gap_of_these_bands_eV": 0.59}, "structure": {"cell": {"a": 4.143, "c": 13.876}, "sites": [["Ag", "2a", 0, 0, 0], ["Bi", "2b", "1/3", "2/3", 0.2227], ["Se", "2b", "1/3", "2/3", 0.5909], ["S", "2a", 0, 0, 0.3233]], "relaxed_in": "r²SCAN+rVV10", "starting_structure": "a calculated one from the Alexandria database"}, "ground_state": {"method": "r²SCAN+rVV10", "program": "dft", "energy_above_hull_meV_per_atom": 24, "magnetic_order": "none"}, "notes_on_the_results": {"notes": ["The undoped crystal's own electrons and holes change the coefficient by 10 μV/K or more up to 10¹⁸ per cm³ at 600 K and up to 10¹⁹ at 900 K, and the second set's often at heavier doping and lower temperature too. Those values hang on the gap, and on giving electrons and holes the same relaxation time. r²SCAN usually makes a gap too narrow. HSE06 gives these bands a gap of 0.85 eV.", "The bands have a gap of 0.59 eV, against a gap of 1.05 eV without spin–orbit coupling.", "The sums count the calculated bands' states within 1.2 eV of the band edges, with BoltzTraP2's limit on the Fermi function's argument (fd._FD_XMAX) set to 60. For the second set, our script finds the mean squared velocity at each energy in bins of 0.005 meV, on up to eight randomly shifted k-meshes.", "BoltzTraP2 interpolated the bands from 271 k-points that symmetry leaves distinct, and misses further points near the edges by about 3 meV. The crystal's lattice planes lie up to 13.9 Å apart, so each k-point near a band edge was put on a line of 12 across the zone, at right angles to those planes. As a check, the sums were repeated with lines of half as many, and with a Fourier series that is smoother from one line to the next, each time with other random shifts. That changes the given tables of Seebeck coefficients and conductivities by 5% or less, with a coefficient's size taken as at least 86 μV/K and at most 500. Any that it changes by over 5%, or doesn't give, is null, as is an axis's coefficient wherever its conductivity is. So is any mass or power factor that rests on one, or itself changes by over 10%, or whose best doping isn't settled.", "A Seebeck coefficient is also null where the Fermi level would lie over 0.5 eV beyond the gap, which wasn't calculated.", "The values without an axis are for grains of all orientations side by side. It can conduct under 5% as well along c as it does at best, so the coefficient there is of little use, and a few carriers of the other sign can set it."]}, "run_times": {"this_property": ["r²SCAN single point, 2 runs (8 atoms): 13 s (72 k-points) and 13 s (243 k-points) on 4 vCPUs (AMD EPYC).", "r²SCAN single point with band energies, 4 runs (8 atoms, 72 k-points): from 10 s (bands at 8 k-points) to 19 s (bands at 47 k-points) on 4 vCPUs (AMD EPYC), summing to 54 s.", "r²SCAN+SOC single point with band energies, 3 runs (8 atoms, 72 k-points): from 10 s (bands at 24 k-points) to 48 s (bands at 106 k-points) on 16 vCPUs, summing to 77 s.", "r²SCAN+SOC single point with band energies (8 atoms, 72 k-points, bands at 9 k-points): 14 s on 4 vCPUs (AMD EPYC).", "r²SCAN+SOC single point with band energies (8 atoms, 72 k-points, bands at 139 k-points): 4.8 min on 4 vCPUs (Intel Xeon).", "BoltzTraP2, band interpolation and Boltzmann transport, 3 runs (8 atoms, 16 bands): from 31 s to 43 s (both of those: 271 irreducible k-points) on 4 vCPUs (AMD EPYC), summing to 1.9 min.", "Together these used 54 vCPU-minutes."]}}